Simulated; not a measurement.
{"formula": "CsTbTe4", "space_group": "P4/nbm", "property": "effective masses", "method": {"name": "r²SCAN+rVV10 without spin–orbit coupling or phonons, as the bare bands' conductivity masses, averaged over each edge's carriers at 300 K", "program": "Our DFT code and BoltzTraP2 26.3.1"}, "notes": ["A carrier's mass is the harmonic mean over directions.", "The distance to the next band is the least at one k-point, among the states within 0.1 eV of the edge.", "Spin–orbit coupling on its heavy atoms can change the masses markedly.", "Real 4f levels, which are left out, can lie within the gap, and then take the place of a band edge.", "Values are capped at 50 mₑ. A heavier mass is only rough, and the interpolation's noise can make it far too light.", "Coordinates of k are in the reciprocal axes of the conventional cell.", "The remaining notes are on the crystal's structure and ground state.", "Tb is calculated as trivalent, with its 4f electrons held in the core, so their moment and levels are left out. Its PAW file is pslibrary's, regenerated with an added f projector that was set by agreement with VASP.", "Without spin–orbit coupling, a narrow gap in r²SCAN+rVV10 of a compound of Sb, Te, Hg or Tl can be too wide as well as too narrow.", "The ground state's values with spin–orbit coupling are our DFT code's without it, plus the changes that VASP finds in r²SCAN, since our DFT code can't add it with our PAW files that hold 4f electrons in the core."], "caution": "Some of these results are doubtful; see the notes after them.", "structure": {"origin_choice": 2, "cell": {"a": 6.857, "c": 9.4}, "sites": [["Cs", "2a", 0.25, 0.25, 0], ["Tb", "2b", 0.25, 0.25, 0.5], ["Te", "8m", 0.1055, 0.8945, 0.3061]], "relaxed_in": "r²SCAN+rVV10", "starting_structure": "a calculated one, made by putting other elements into a structure from the Materials Project or the Crystallography Open Database and relaxing it with the learned potential PET-OMat"}, "values": {"electron_mass_mₑ": 0.59, "electron_masses_by_direction_mₑ": {"in the ab plane": 0.41, "along c": 4.3}, "electron_density_of_states_mass_mₑ": 2.3, "effective_density_of_conduction_states_at_300_K_per_cm3": 8.8e+19, "conduction_bottom_at": "near k = (0.29, 0.29, 0)", "distance_to_the_next_conduction_band_eV": 0.2, "hole_mass_mₑ": 0.39, "hole_masses_by_direction_mₑ": {"in the ab plane": 0.26, "along c": "over 50"}, "hole_density_of_states_mass_mₑ": 0.94, "effective_density_of_valence_states_at_300_K_per_cm3": 2.3e+19, "valence_top_at": "Γ", "distance_to_the_next_valence_band_eV": 0.76}, "ground_state": {"method": "r²SCAN+rVV10", "program": "our DFT code", "energy_above_hull_meV_per_atom": 0, "magnetic_order_without_4f_moments": "none"}, "notes_on_the_results": {"notes": ["Holes, whose edge lies at Γ: 0.26 mₑ in the ab plane and 73 along c, with a harmonic mean of 0.39. Their density-of-states mass, with all bands and valleys, is 0.94 mₑ. At the edge's own wavevector, the next band lies 0.84 eV lower. Among the states within 0.1 eV of the edge, that vertical distance falls to about 0.76 eV.", "The gap of these bands, 0.35 eV, is well under HSE06's with spin–orbit coupling, 0.65, so a light band's mass is probably too light."], "on_the_method": {"known_error": "These bands' gap is far from HSE06's, which our tests don't cover, and a light band's mass can then be off by a factor of two or more."}}, "run_times": {"this_property": ["Our DFT code, r²SCAN+rVV10 single point with band energies, 6 runs (12 atoms, 64 k-points): from 4 s (bands at 20 k-points) to 49 s (bands at 320 k-points) on 16 vCPUs, summing to 3.3 min.", "Our DFT code, r²SCAN+rVV10 single point with band energies (12 atoms, 64 k-points, bands at 1 k-point): 37 s on 4 vCPUs (Intel Xeon).", "BoltzTraP2, band interpolation and Boltzmann transport (12 atoms, 5 bands, 604 irreducible k-points): 6 s on 4 vCPUs (Intel Xeon).", "Together these used 55 vCPU-minutes."]}}